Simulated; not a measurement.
{"formula": "Nb6RuIn", "space_group": "Pm-3", "property": "electric field gradients and quadrupole couplings", "method": {"name": "r²SCAN", "program": "dft", "known_error": "In our tests on 74 crystals, 83 quadrupole couplings of various elements lay typically 10% from the measured ones, and within 25% four times in five, though small ones can be far off."}, "notes": ["The gradients are for atoms at rest. Vzz is the tensor's principal value of largest size. A coupling is the size of eQVzz/h, for the isotope's tabulated quadrupole moment Q (Stone, IAEA, INDC(NDS)-0833, 2021).", "Spin–orbit coupling is left out, which can move the gradients at and beside In. In our tests it moved some heavy elements' by next to nothing, and Bi's in Bi₂Se₃ by over half."], "caution": "Some of these results are doubtful; see the notes after them.", "structure": {"cell": {"a": 5.218}, "sites": [["Nb", "6f", 0.241, 0, 0.5], ["Ru", "1a", 0, 0, 0], ["In", "1b", 0.5, 0.5, 0.5]], "relaxed_in": "r²SCAN", "starting_structure": "a calculated one, made by putting other elements into a structure from the Materials Project or the Crystallography Open Database and relaxing it with the learned potential PET-OMat"}, "values": {"sites": {"Nb": {"Vzz_1e21_V_per_m2": 9.58, "asymmetry": 0.93, "Vzz_axis": "along ⟨100⟩ (towards a neighbouring Nb)", "isotope": "93Nb", "quadrupole_coupling_size_MHz": 74.1, "highest_NQR_line_MHz": 11.4}, "Ru": {"Vzz_1e21_V_per_m2": 0.0}, "In": {"Vzz_1e21_V_per_m2": 0.0}}}, "ground_state": {"method": "r²SCAN", "program": "dft", "energy_above_hull_meV_per_atom": 14, "magnetic_order": "none"}, "notes_on_the_results": {"notes": ["By Löwdin's projections, Nb's d orbitals hold 4.32 electrons, and dxy + dx²−y² − (dxz + dyz)/2 − dz² is −0.28, with z along the axis of Vzz. These counts move charge from anions to cations, so they compare only between sites with like neighbours, and to about 0.03 electron. A positive imbalance makes Vzz more positive, but uneven p orbitals, which aren't counted, often outweigh it.", "Where the asymmetry is near 1, Vzz's sign and axis say little."]}, "run_times": {"this_property": ["r²SCAN single point with electric field gradients (8 atoms, 2,662 k-points): 9 s on 16 vCPUs (AMD EPYC).", "r²SCAN single point with electric field gradients (8 atoms, 1,372 k-points): 14 s on 4 vCPUs (AMD EPYC).", "r²SCAN single point (8 atoms, 686 k-points): 12 s on 4 vCPUs (AMD EPYC).", "Together these used 4.1 vCPU-minutes."]}}